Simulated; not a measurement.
{"series": "Binding of L, with a charge of −2, to give Pd(II) with 1 × L, at a net charge of 0", "what_changes": "the ligand L", "about": "These values are gathered from the members' own records, and the series may have further members that aren't given here. A pair of members is compared in the methods that have both. The methods disagree on it if two put it in opposite orders, each by more than any stated margin, and it's otherwise too close to tell if one is within that margin. Signs are counted likewise. A percentage is null where the mean size is within the margin. Agreement between methods doesn't show that they're right.", "quantities": [{"quantity": "log₁₀ K of binding, with 12 outer waters", "methods_and_checks": ["Single points in def2-TZVPD and SMD water, with any CCSD(T) in a local approximation (DLPNO) and near its basis limit, on B3LYP-D4's structures and vibrations of the lowest forms that a learned potential proposed, at 25 °C. Any CCSD(T) has ωB97M-V's outer waters. All methods share their arrangements, which scatter by about 6 kJ/mol a solute, so small differences between members may be chance. Against 553 binding constants that were measured, or follow from measured constants, ωB97M-V's values with 12 outer waters were 2.5 powers of ten off on average (50% of their mean size), with a mean error of +1.8. The other methods' average misses were: PBE0-D3(BJ) 3.3, r²SCAN-D4 2.9, CCSD(T) 2.5 (on 131). Between like-charged cases that differ only in the ion or the ligand, the 2741 changes were off by 67% of their measured mean size, and 92% of the 1754 of a power of ten or more had the right sign. Within one oxidation state, the 2708 changes were off by 67% of their measured mean size, and 92% of the 1736 of a power of ten or more had the right sign. The check of ωB97M-V, whose marks were 2 powers of ten, 50% and 85%, was missed."], "members": [{"member": "malonate, as C₃H₂O₄²⁻", "note": "[Pd(H₂O)₄]²⁺ + C₃H₂O₄²⁻ ⇌ [Pd(C₃H₂O₄)(H₂O)₂] + 2 H₂O. Its record lists a doubt.", "ωB97M-V": 9.6, "PBE0-D3(BJ)": 10.7, "r²SCAN-D4": 10.6, "CCSD(T)": 12.9}, {"member": "oxalate, as C₂O₄²⁻", "note": "[Pd(H₂O)₄]²⁺ + C₂O₄²⁻ ⇌ [Pd(C₂O₄)(H₂O)₂] + 2 H₂O. Its record lists a doubt.", "ωB97M-V": 9.2, "PBE0-D3(BJ)": 10.8, "r²SCAN-D4": 11.3, "CCSD(T)": 13.0}, {"member": "sulfate, as SO₄²⁻", "note": "[Pd(H₂O)₄]²⁺ + SO₄²⁻ ⇌ [Pd(SO₄)(H₂O)₃] + H₂O. Its record lists a doubt.", "ωB97M-V": 7.4, "PBE0-D3(BJ)": 9.2, "r²SCAN-D4": 8.9, "CCSD(T)": 9.8}], "agreement": {"margin": 0.5, "all methods": {"on_each_member's_sign": {"agree": 3, "disagree": 0}, "on_each_pair's_order": {"agree": 2, "disagree": 0, "too_close_to_tell": 1}}, "PBE0-D3(BJ) against ωB97M-V": {"on_each_member's_sign": {"agree": 3, "disagree": 0}, "on_each_pair's_order": {"agree": 2, "disagree": 0, "too_close_to_tell": 1}, "mean_difference": 1.5, "mean_absolute_difference_as_percent_of_the_mean_size": 17.2, "mean_absolute_difference_in_changes_between_members_as_percent_of_their_mean_size": 31.8}, "r²SCAN-D4 against ωB97M-V": {"on_each_member's_sign": {"agree": 3, "disagree": 0}, "on_each_pair's_order": {"agree": 2, "disagree": 0, "too_close_to_tell": 1}, "mean_difference": 1.53, "mean_absolute_difference_as_percent_of_the_mean_size": 17.6, "mean_absolute_difference_in_changes_between_members_as_percent_of_their_mean_size": 50.0}, "CCSD(T) against ωB97M-V": {"on_each_member's_sign": {"agree": 3, "disagree": 0}, "on_each_pair's_order": {"agree": 2, "disagree": 0, "too_close_to_tell": 1}, "mean_difference": 3.17, "mean_absolute_difference_as_percent_of_the_mean_size": 36.3, "mean_absolute_difference_in_changes_between_members_as_percent_of_their_mean_size": 63.6}}}, {"quantity": "log₁₀ K of binding, with no outer waters", "methods_and_checks": ["Single points in def2-TZVPD and SMD water, with any CCSD(T) in a local approximation (DLPNO) and near its basis limit, on B3LYP-D4's structures and vibrations of the lowest forms that a learned potential proposed, at 25 °C. Each species' form was chosen by ωB97M-V, allowing for outer waters, and so needn't be its lowest without them, or in another method. Against 553 binding constants that were measured, or follow from measured constants, ωB97M-V's values with no outer waters were 9.3 powers of ten off on average (185% of their mean size), with a mean error of +9.3. The other methods' average misses were: PBE0-D3(BJ) 10.0, r²SCAN-D4 10.1, LC-ωPBE-D3(BJ) 10.4, CCSD(T) 9.1 (on 188). Between like-charged cases that differ only in the ion or the ligand, the 2741 changes were off by 121% of their measured mean size, and 93% of the 1754 of a power of ten or more had the right sign. Within one oxidation state, the 2708 changes were off by 120% of their measured mean size, and 93% of the 1736 of a power of ten or more had the right sign. The check of ωB97M-V, whose marks were 2 powers of ten, 50% and 85%, was missed."], "members": [{"member": "malonate, as C₃H₂O₄²⁻", "note": "[Pd(H₂O)₄]²⁺ + C₃H₂O₄²⁻ ⇌ [Pd(C₃H₂O₄)(H₂O)₂] + 2 H₂O. Its record lists a doubt.", "ωB97M-V": 25.2, "PBE0-D3(BJ)": 26.8, "r²SCAN-D4": 28.5, "LC-ωPBE-D3(BJ)": 25.9, "CCSD(T)": 28.5}, {"member": "oxalate, as C₂O₄²⁻", "note": "[Pd(H₂O)₄]²⁺ + C₂O₄²⁻ ⇌ [Pd(C₂O₄)(H₂O)₂] + 2 H₂O. Its record lists a doubt.", "ωB97M-V": 24.5, "PBE0-D3(BJ)": 25.6, "r²SCAN-D4": 27.6, "LC-ωPBE-D3(BJ)": 24.9, "CCSD(T)": 28.3}, {"member": "sulfate, as SO₄²⁻", "note": "[Pd(H₂O)₄]²⁺ + SO₄²⁻ ⇌ [Pd(SO₄)(H₂O)₃] + H₂O. Its record lists a doubt.", "ωB97M-V": 15.4, "PBE0-D3(BJ)": 17.0, "r²SCAN-D4": 18.6, "LC-ωPBE-D3(BJ)": 15.6, "CCSD(T)": 17.7}], "agreement": {"margin": 0.5, "all methods": {"on_each_member's_sign": {"agree": 3, "disagree": 0}, "on_each_pair's_order": {"agree": 2, "disagree": 0, "too_close_to_tell": 1}}, "PBE0-D3(BJ) against ωB97M-V": {"on_each_member's_sign": {"agree": 3, "disagree": 0}, "on_each_pair's_order": {"agree": 3, "disagree": 0}, "mean_difference": 1.43, "mean_absolute_difference_as_percent_of_the_mean_size": 6.6, "mean_absolute_difference_in_changes_between_members_as_percent_of_their_mean_size": 5.1}, "r²SCAN-D4 against ωB97M-V": {"on_each_member's_sign": {"agree": 3, "disagree": 0}, "on_each_pair's_order": {"agree": 3, "disagree": 0}, "mean_difference": 3.2, "mean_absolute_difference_as_percent_of_the_mean_size": 14.7, "mean_absolute_difference_in_changes_between_members_as_percent_of_their_mean_size": 2.0}, "LC-ωPBE-D3(BJ) against ωB97M-V": {"on_each_member's_sign": {"agree": 3, "disagree": 0}, "on_each_pair's_order": {"agree": 3, "disagree": 0}, "mean_difference": 0.433, "mean_absolute_difference_as_percent_of_the_mean_size": 2.0, "mean_absolute_difference_in_changes_between_members_as_percent_of_their_mean_size": 5.1}, "CCSD(T) against ωB97M-V": {"on_each_member's_sign": {"agree": 3, "disagree": 0}, "on_each_pair's_order": {"agree": 2, "disagree": 0, "too_close_to_tell": 1}, "mean_difference": 3.13, "mean_absolute_difference_as_percent_of_the_mean_size": 14.4, "mean_absolute_difference_in_changes_between_members_as_percent_of_their_mean_size": 15.3}}}, {"quantity": "the product's shortest bond from the centre to that ligand, in Å", "methods_and_checks": ["B3LYP-D4 in C-PCM water, with no outer waters. Each species' form was chosen by ωB97M-V, allowing for outer waters, and so needn't be its lowest without them, or in another method."], "members": [{"member": "malonate, as C₃H₂O₄²⁻", "note": "In [Pd(C₃H₂O₄)(H₂O)₂].", "B3LYP-D4": 1.984}, {"member": "oxalate, as C₂O₄²⁻", "note": "In [Pd(C₂O₄)(H₂O)₂].", "B3LYP-D4": 1.991}, {"member": "sulfate, as SO₄²⁻", "note": "In [Pd(SO₄)(H₂O)₃].", "B3LYP-D4": 1.993}]}]}